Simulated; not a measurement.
{"formula": "CsNaBiF6", "space_group": "P-31c", "property": "a calculation that gave no result", "of": {"calculation": "magnetocrystalline anisotropy", "settings": {"functional": "r2SCAN", "self-consistent": false}}, "method": {"name": "magnetocrystalline anisotropy, for the crystal as relaxed in r²SCAN", "program": "dft"}, "notes": ["The remaining notes are on the crystal's structure and ground state.", "r²SCAN can choose the wrong magnetic order, or give one to a crystal that really has none."], "caution": "The crystal's structure or ground state is in some doubt; see the notes after the results.", "structure": {"cell": {"a": 5.998, "c": 12.694}, "sites": [["Cs", "2b", 0, 0, 0], ["Na", "2c", "1/3", "2/3", 0.25], ["Bi", "2d", "2/3", "1/3", 0.25], ["F", "12i", 0.0209, 0.3929, 0.6553]], "relaxed_in": "r²SCAN", "starting_structure": "a calculated one from the Alexandria database"}, "ground_state": {"method": "r²SCAN", "program": "dft", "energy_above_hull_meV_per_atom": 67, "magnetic_order": "ferromagnetic", "kind_of_order_is_decided_in_this_method": false}, "notes_on_the_results": {"notes": ["The anisotropy is not settled, since the spins' response to spin–orbit coupling could not be solved in second variation. Self-consistent runs, which don't need that response, weren't made.", "The remaining notes are on the crystal's structure and ground state.", "The magnetic order is undecided, since a rougher run with opposed spins, which are slight within the atomic spheres, ended near or below parallel spins and wasn't followed up.", "In r²SCAN, a gap as narrow as this crystal's is often half the real one, or less.", "By the formula's charges, its Bi has a partly filled s shell, so in the real crystal those ions may split into two valences, and have no moments. In our tests the lowest forms of BaBiO₃, SrBiO₃ and BiO₂ had two Bi sites and no moments."]}, "run_times": {"this_calculation": ["r²SCAN single point with force-theorem magnetic anisotropy, stopped by an error (18 atoms, 48 k-points, spin-polarised): 39 s on 16 vCPUs (Intel Xeon).", "r²SCAN single point (18 atoms, 48 k-points, spin-polarised): 23 s on 4 vCPUs (Intel Xeon).", "pymatgen, Ewald sums of magnetic dipoles: 1 s on 4 vCPUs (AMD EPYC).", "Together these used 12 vCPU-minutes."]}}